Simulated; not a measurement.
{"formula": "Rh2FeSn", "space_group": "I4/mmm", "property": "Mössbauer parameters", "of": {"nucleus": "119Sn"}, "method": {"name": "r²SCAN", "program": "dft", "known_error": "In our tests its isomer shifts missed 27 measured ones by 0.12 mm/s on average, and its splittings were typically a quarter off, and too large for tin(II)."}, "notes": ["The parameters are for atoms at rest. The splitting has the sign of eQVzz, for the excited nucleus's tabulated quadrupole moment Q of −132 mb (Stone, IAEA, INDC(NDS)-0833, 2021).", "The hyperfine field rests on the calculated magnetic order, leaves out its orbital and dipolar parts, and isn't given as a value. At Sb in Pd₂MnSb it was 15% too large (Phys. Rev. C 13, OSTI 7362589).", "The isomer shift is against CaSnO₃ or SnO₂, from the density at the nucleus by a straight line that is fitted to measured shifts. How well it ranks similar crystals hasn't been tested.", "Spin–orbit coupling is left out, which can move the gradients at and beside Sn. In our tests it moved some heavy elements' by next to nothing, and Bi's in Bi₂Se₃ by over half.", "The gradients are those of the magnetic state, whose order, uneven filling of the orbitals or slight distortion can give a site a gradient or an asymmetry that the structure's symmetry forbids.", "The remaining notes are on the crystal's structure and ground state.", "r²SCAN can give a metal moments that are too large, or that the real one lacks, and can choose the wrong order."], "caution": "The crystal's structure or ground state is in some doubt; see the notes after the results.", "values": {"sites": {"Sn": {"isomer_shift_mm_per_s": 1.27, "quadrupole_splitting_mm_per_s": 0.23, "Vzz_1e21_V_per_m2": -2.82, "asymmetry": 0, "Vzz_axis": "along c", "contact_hyperfine_field_T": null}}}, "structure": {"cell": {"a": 4.134, "c": 6.99}, "sites": [["Rh", "4d", 0, 0.5, 0.25], ["Fe", "2a", 0, 0, 0], ["Sn", "2b", 0, 0, 0.5]], "relaxed_in": "r²SCAN", "starting_structure": "a calculated one from the Materials Project"}, "ground_state": {"method": "r²SCAN", "program": "dft", "energy_above_hull_meV_per_atom": 0, "magnetic_order": "ferromagnetic"}, "notes_on_the_results": {"notes": ["At Sn the calculation gives a contact hyperfine field of +12.4 T, counted as positive along the crystal's net spin moment.", "By Löwdin's projections, Sn's valence shell holds 1.34 s and 2.96 p electrons, of which the p orbital along the axis of Vzz holds 1.00 electrons, and the two across it 0.98 each on average. These counts move charge from anions to cations, so they compare only between sites with like neighbours, and to about 0.03 electron. So small an imbalance says little about the gradient. In a few test crystals an s electron was worth about +3.6 mm/s of shift, and a p electron −0.4.", "The remaining notes are on the crystal's structure and ground state.", "Learned potentials relaxed some other structures of this formula and put them higher, and DFT didn't calculate them, so one may still be lower."]}, "run_times": {"this_property": ["r²SCAN single point with electric field gradients, 2 runs (4 atoms, spin-polarised): 28 s (6,400 k-points) and 58 s (18,000 k-points) on 16 vCPUs (AMD EPYC).", "r²SCAN single point (4 atoms, 3,456 k-points, spin-polarised): 87 s on 4 vCPUs (AMD EPYC).", "Together these used 29 vCPU-minutes."]}}